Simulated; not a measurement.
{"formula": "CdSO4", "space_group": "Pmn2_1", "property": "Bader charges", "method": {"name": "r²SCAN, with Bader's analysis of the density", "program": "our DFT code", "known_error": "In our tests on over 100 crystals, our DFT code's and VASP's mean charges of an element differed by 0.01 e in the median, and by about 0.3 e at most, in perchlorates, where our DFT code's match a calculation with all the electrons."}, "notes": ["A Bader charge is not an oxidation state: in a salt it's usually smaller, and in an alloy it also counts how the atoms share the space.", "Our own script averages the atoms' charges, and gives any maximum of the density on a bond between two like atoms of a non-metal or metalloid to those atoms.", "The remaining notes are on the crystal's structure and ground state.", "The gap in r²SCAN is typically 20 to 30% too narrow, by our tests."], "structure": {"cell": {"a": 6.578, "b": 4.712, "c": 4.741}, "sites": [["Cd", "2a", 0, 0.1389, 0], ["S", "2a", 0, 0.666, 0.478], ["O", "2a", 0, 0.3593, 0.4181], ["O", "2a", 0, 0.7005, 0.7879], ["O", "4b", 0.1796, 0.8066, 0.3478]], "relaxed_in": "r²SCAN", "starting_structure": "a measured one from the Crystallography Open Database"}, "values": {"mean_charges_e": {"Cd": 1.49, "S": 4.08, "O": -1.39}, "mean_basin_volumes_Å3": {"Cd": 14.4, "S": 3.4, "O": 13.9}}, "ground_state": {"method": "r²SCAN", "program": "our DFT code", "energy_above_hull_meV_per_atom": 0, "magnetic_order": "none"}, "run_times": {"this_property": ["Our DFT code, r²SCAN single point with Bader charges (12 atoms, 240 k-points): 23 s on 4 vCPUs (AMD EPYC)."]}}